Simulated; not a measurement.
{"material": "amorphous Hf₄₃La₃₈Al₁₉ oxynitride with 26% N", "family": "amorphous high-κ oxides", "design": {"base": "Hf", "second": "La", "second_percent": 38, "third": "Al", "third_percent": 19, "fourth": null, "fourth_percent": 0, "nitrogen": 26}, "nominal_atomic_percent": {"Al": 7.55, "Hf": 17.08, "La": 15.09, "N": 15.67, "O": 44.61}, "method": "One cell of this glass, which learned potentials quenched from the melt and DFT then relaxed. One cell's values scatter about the glass's. Springs kept the hot anions from pairing. So fast a quench leaves more disorder than a real glass has, and the composition may really crystallise or unmix. VASP then calculated the cells in r²SCAN+rVV10 at one k-point, without spin. A cell counts as relaxed if no force is over 0.15 eV/Å. A learned potential proposes how the ions follow a strain or a field, and directions in which it slides are pinned. That can leave one cell's modulus a fifth too high. The moduli are Voigt's averages, an upper bound. Neighbours are counted within 1.32 times the cation's usual distance to its three nearest anions, and their means are over the cations. The mean bond length averages each kind of bond's median. The formation energy is from the elements' crystals and molecules, whose runs had their own cutoff and k-meshes, with no correction. The electrons' responses are plain r²SCAN's. The spectrum is of independent electrons on a finer mesh, with the empty bands raised by HSE06's shift. Tauc's line is fitted where α is 30,000 to 200,000 per cm, and no gap is given where it ends well below the cells' lowest transitions. The index is at 633 nm, from ε∞ in a finite field, with that spectrum's dispersion.", "check_against_measurements": {"summary": "Against measurements on dense films and bulk glasses of oxides and oxynitrides, this method's mean error, and its root-mean-square error in a change, were: density 1% low and 5% (45 cases); Young's modulus 18% low and 21% (29 cases); index 1% high and 3% (34 cases); dielectric constant κ 3% low and 37% (76 cases); Tauc gap 13% low and 23% (31 cases, and 1 with no value). Over amorphous materials of all sorts, they were 1% high and 2% for 50 bond lengths, and 1% high and 13% for 53 coordination numbers. No formation energy or thermal conductivity was compared.", "properties": {"density": {"bar": "met", "least_change_taken_as_resolved": "12%"}, "Young's modulus": {"bar": "missed, with an error in a change of 21% (23% among films), against a bar of 11% and 64% for predicting no change", "least_change_taken_as_resolved": "26%"}, "refractive index": {"bar": "missed, with an error in a change of 4.1% among films, against a bar of 3.5% and 19% for predicting no change", "least_change_taken_as_resolved": "7%"}, "dielectric constant κ": {"bar": "missed, with an error in a change of 37% (45% among films), against a bar of 15% and 90% for predicting no change", "least_change_taken_as_resolved": "57%"}, "Tauc gap": {"bar": "missed, with an error in a change of 23%, against a bar of 9% and 39% for predicting no change", "least_change_taken_as_resolved": "26%"}, "mean bond length": {"bar": "missed, with an error in a change of 2.7% among films, against a bar of 2% and 22% for predicting no change", "least_change_taken_as_resolved": "4%"}, "mean coordination number": {"bar": "missed, with an error in a change of 13% (15% among films), against a bar of 10% and 69% for predicting no change", "least_change_taken_as_resolved": "17%"}}}, "known_limit": "In the comparison with measurements, five of nine films with much La or Zr had a calculated κ of 1.6 to 1.8 times the measured one, though two of LaLuO₃ had a third too little. So a rise in κ that comes from adding either may not be real.", "atoms_in_the_cell": {"Al": 8, "Hf": 17, "La": 16, "N": 16, "O": 46}, "density_g_per_cm3": 7.063, "youngs_modulus_gpa": 94.143, "mean_coordination": 5.683, "mean_bond_length_angstrom": 2.256, "formation_energy_ev_per_atom": -3.066, "static_dielectric_constant": 20.967, "refractive_index": 2.164, "tauc_gap_ev": 3.734, "bulk_modulus_gpa": 85.034, "shear_modulus_gpa": 35.783, "electronic_dielectric_constant": 4.473, "hse06_gap_between_levels_at_gamma_ev": 2.992, "failures": [], "structure_from_the_learned_potential": {"cubic_cell_side_angstrom": 11.517, "positions_angstrom": {"Al": [[11.312, 5.077, 10.028], [8.128, 1.688, 0.206], [6.227, 5.836, 10.94], [8.998, 4.529, 11.503], [11.218, 4.171, 2.596], [6.761, 3.0, 9.929], [5.896, 5.119, 4.571], [6.903, 9.647, 8.207]], "Hf": [[10.145, 10.522, 10.307], [8.152, 9.762, 1.05], [8.504, 3.615, 3.273], [2.165, 10.416, 5.033], [3.553, 8.727, 8.086], [5.234, 8.55, 10.707], [10.803, 10.303, 4.024], [11.381, 7.014, 4.332], [6.614, 6.474, 2.133], [2.77, 1.294, 3.174], [0.121, 8.85, 6.858], [2.528, 6.87, 10.975], [10.201, 2.912, 8.709], [7.189, 3.002, 6.518], [3.646, 3.307, 6.086], [5.919, 2.555, 1.939], [8.016, 0.493, 3.579]], "La": [[7.936, 8.105, 4.976], [3.258, 7.173, 4.935], [0.861, 5.386, 7.24], [4.44, 0.38, 11.306], [9.199, 7.493, 9.217], [0.585, 1.668, 0.307], [3.214, 3.789, 9.718], [9.299, 11.375, 7.151], [10.132, 7.104, 1.364], [5.751, 6.233, 7.84], [2.703, 4.49, 2.571], [1.57, 9.568, 1.496], [5.162, 10.086, 2.923], [0.053, 2.058, 5.056], [4.969, 0.326, 6.805], [1.457, 0.704, 8.262]], "N": [[0.998, 8.741, 4.973], [10.447, 4.875, 8.39], [1.038, 11.427, 3.6], [6.6, 4.426, 2.994], [0.945, 2.89, 2.263], [3.984, 7.276, 9.499], [7.754, 8.073, 2.174], [2.347, 2.555, 4.778], [8.28, 2.056, 2.04], [3.926, 2.577, 2.011], [8.607, 3.034, 10.453], [5.203, 9.836, 9.055], [6.227, 2.024, 11.445], [6.853, 4.949, 6.122], [9.419, 8.874, 11.331], [9.988, 5.917, 10.88]], "O": [[3.46, 8.809, 0.139], [7.013, 10.93, 6.985], [3.369, 1.956, 7.67], [5.326, 6.796, 0.639], [1.754, 7.901, 7.613], [8.995, 2.276, 7.215], [0.315, 10.881, 11.412], [2.584, 1.551, 10.429], [6.392, 2.438, 8.311], [8.413, 10.033, 9.03], [3.356, 4.732, 7.538], [0.979, 7.632, 0.383], [10.864, 7.063, 6.413], [0.386, 2.58, 7.42], [7.472, 5.312, 0.522], [5.774, 6.875, 3.98], [1.416, 5.831, 4.997], [4.156, 4.866, 4.729], [9.837, 9.425, 5.646], [1.435, 5.685, 9.672], [7.86, 2.274, 4.694], [3.248, 11.35, 1.631], [5.391, 2.368, 5.753], [7.333, 8.062, 7.425], [10.363, 3.802, 4.124], [6.127, 9.973, 0.493], [0.441, 11.032, 6.357], [3.843, 0.054, 4.48], [9.752, 0.454, 4.75], [3.051, 5.155, 0.262], [9.713, 4.375, 1.65], [8.779, 0.083, 11.462], [7.052, 10.33, 4.245], [11.156, 8.654, 2.844], [4.566, 7.932, 6.648], [9.444, 6.673, 3.974], [0.382, 5.798, 2.646], [9.256, 10.675, 2.578], [5.731, 4.525, 9.909], [2.967, 10.5, 7.058], [10.898, 9.405, 8.682], [0.129, 3.338, 10.351], [6.784, 7.176, 9.954], [3.237, 9.098, 3.669], [6.086, 0.704, 2.663], [10.628, 0.754, 9.141]]}}, "structure_relaxed_by_dft": {"cubic_cell_side_angstrom": 11.479, "positions_angstrom": {"Al": [[11.266, 5.079, 9.97], [8.114, 1.685, 0.209], [6.254, 5.794, 10.981], [9.001, 4.484, 11.46], [11.264, 4.119, 2.563], [6.746, 2.987, 9.894], [5.867, 5.123, 4.582], [6.88, 9.627, 8.229]], "Hf": [[10.148, 10.45, 10.268], [8.1, 9.782, 1.03], [8.522, 3.707, 3.256], [2.119, 10.395, 4.971], [3.556, 8.71, 8.071], [5.207, 8.476, 10.711], [10.714, 10.261, 3.999], [11.265, 6.934, 4.278], [6.63, 6.487, 2.183], [2.695, 1.365, 3.106], [0.13, 8.769, 6.8], [2.462, 6.872, 10.947], [10.174, 2.889, 8.678], [7.202, 3.008, 6.479], [3.677, 3.261, 6.098], [5.93, 2.573, 1.932], [7.966, 0.549, 3.574]], "La": [[7.844, 8.119, 4.975], [3.188, 7.179, 5.015], [0.852, 5.285, 7.174], [4.462, 0.357, 11.201], [9.167, 7.432, 9.111], [0.541, 1.638, 0.288], [3.158, 3.792, 9.734], [9.297, 11.306, 7.13], [10.074, 7.074, 1.313], [5.719, 6.164, 7.869], [2.76, 4.558, 2.602], [1.55, 9.532, 1.507], [5.124, 10.053, 2.875], [0.014, 2.039, 5.067], [4.968, 0.257, 6.632], [1.509, 0.72, 8.217]], "N": [[0.942, 8.702, 4.89], [10.379, 4.866, 8.347], [0.969, 11.387, 3.552], [6.574, 4.431, 3.016], [1.043, 2.81, 2.31], [3.935, 7.268, 9.486], [7.661, 8.165, 2.226], [2.341, 2.468, 4.869], [8.23, 2.104, 2.034], [3.949, 2.665, 2.086], [8.595, 3.015, 10.398], [5.173, 9.814, 9.066], [6.213, 1.998, 11.394], [6.822, 4.948, 6.136], [9.356, 8.846, 11.301], [9.92, 5.899, 10.803]], "O": [[3.452, 8.699, 0.25], [7.01, 10.903, 7.008], [3.461, 1.898, 7.673], [5.328, 6.745, 0.69], [1.818, 7.804, 7.426], [9.023, 2.253, 7.154], [0.363, 10.831, 11.352], [2.546, 1.562, 10.38], [6.42, 2.488, 8.264], [8.413, 9.996, 9.016], [3.345, 4.697, 7.549], [0.887, 7.658, 0.331], [10.787, 7.006, 6.358], [0.441, 2.63, 7.426], [7.52, 5.304, 0.597], [5.76, 6.873, 4.011], [1.374, 5.792, 4.937], [4.131, 4.875, 4.767], [9.779, 9.359, 5.635], [1.412, 5.689, 9.608], [7.905, 2.34, 4.652], [3.193, 11.38, 1.573], [5.426, 2.347, 5.688], [7.317, 8.038, 7.441], [10.405, 3.825, 4.1], [6.075, 9.983, 0.462], [0.421, 10.977, 6.329], [3.789, 0.033, 4.415], [9.691, 0.434, 4.759], [2.989, 5.161, 0.287], [9.786, 4.268, 1.588], [8.818, 0.106, 11.42], [6.965, 10.354, 4.297], [11.022, 8.593, 2.834], [4.609, 7.909, 6.672], [9.303, 6.507, 3.862], [0.404, 5.768, 2.582], [9.184, 10.691, 2.567], [5.721, 4.511, 9.938], [2.944, 10.447, 7.004], [10.897, 9.332, 8.641], [0.146, 3.357, 10.322], [6.75, 7.142, 9.969], [3.208, 9.048, 3.651], [6.065, 0.705, 2.631], [10.625, 0.755, 9.119]]}}, "run_times": ["melt and quench on the learned potential PET-MAD-S 1.6 (with VASP's single points, to correct its pressure), 6 runs (96 to 103 atoms): 8,322 to 11,858 s each on 4 vCPUs (AMD EPYC, Intel Xeon).", "r²SCAN+rVV10 relaxation in VASP, 6 runs (96 to 103 atoms): 861 to 6,516 s each on 16 vCPUs (AMD EPYC, Intel Xeon).", "r²SCAN response to a field in VASP, 4 runs (96 to 103 atoms): 2,026 to 4,281 s each on 16 vCPUs (AMD EPYC, Intel Xeon).", "r²SCAN+rVV10 force constants in VASP, 4 runs (96 to 103 atoms): 812 to 2,646 s each on 16 vCPUs (Intel Xeon).", "r²SCAN+rVV10 elastic constants in VASP, 6 runs (96 to 103 atoms): 2,037 to 4,847 s each on 16 vCPUs (AMD EPYC, Intel Xeon).", "HSE06 levels in VASP, 4 runs (96 to 103 atoms): 358 to 642 s each on 16 vCPUs (AMD EPYC, Intel Xeon).", "r²SCAN optical spectrum in VASP, 4 runs (96 to 103 atoms): 675 to 2,762 s each on 16 vCPUs (AMD EPYC, Intel Xeon)."]}